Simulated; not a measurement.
{"what": "The passage of one Pb atom through graphene with a divacancy whose 4 rim atoms are replaced by N and O in turn.", "series": ["Metals through graphene with a divacancy whose 4 rim atoms are replaced by N and O in turn (the metal changes)", "Pb through openings in graphene (the opening changes)"], "method": "Plane-wave PAW DFT in our DFT code, with a smooth cutoff about 540 eV, Gaussian smearing of 0.05 eV, a dipole correction and a search for lower electronic states at each minimum and top. Structures, and every value that names no other method, are from r²SCAN+rVV10 on a shifted 2×2 k-mesh, at its own lattice constant. The values of HSE06+rVV10, rev-vdW-DF2, RPBE are single points at those structures, and not their own minima or saddles. HSE06's rVV10 has our DFT code's own fitted damping. RPBE has no dispersion. Each value under energies includes the change that r²SCAN+rVV10 gave on a shifted 4×4 k-mesh. The periodic cell is neutral, with one guest, and the sheet free-standing, with no substrate, metal film or field. Energies are static, with no zero-point or thermal terms, and with collinear spin and no spin–orbit coupling.", "search": "The learned potential PET-MAD-S 1.6 proposed the structures: it dropped the atom on up to ten spots of each face (or of one, where they're alike) and put it at 16 random places in the sheet, all within 2.5 Å of the defect's middle, and relaxed 15 ways through, of which 1 had its minima relaxed in DFT. The minima and tops given here were then relaxed in r²SCAN+rVV10, with every atom free and the cell fixed, the tops by a climbing elastic band. The atom was also dropped into the widest channel in r²SCAN+rVV10 itself. The path is the lowest over all those hops, which may be joined through copies by symmetry. Hops that looked far lower than the highest weren't climbed. No path was tried on which the atom stays behind in place of one of the sheet's, so a lower route may exist.", "lab_check": "The barriers are unchecked, as we found no measured one for a metal's passage through a known opening. Against related measurements, mostly on supported sheets or bulk crystals, r²SCAN+rVV10 missed two of our marks. Taking a top under the free atom's energy plus 0.3 eV as passable, it gave 4 of 5 reported outcomes (3 of them inferred with DFT's help), but not the only one that was blocked, Au at bilayer silica. For K on graphene it gave a binding 46% (0.46 eV) stronger, and a height just over 7% lower, than those on graphite, against marks of 25% and 7%. It met our marks on 6 bond lengths in graphene's holes (1.2% off on average; 4 are EXAFS fits of N-doped carbon powders) and on adatoms' sites and magnetism (5 of 6 right, but not Co's site).", "known_errors": "The search can miss a lower path or minimum. A second one, with other random starts and twice the effort, moved 5 of 58 random cases' barriers by over 0.1 eV: one down by 0.4 eV (53%), and four up by 8 to 14%. Another learned potential led DFT to a barrier over 0.1 eV lower in 2 of 27 (by 4 to 5%), and to such a deeper minimum in 1 of 28 (by 7% of its binding). Cells about twice as large moved 10 barriers by 0.05 eV on average (1.5% of their mean, but 45% of the smallest), and their binding energies by up to 7%, though the cases that depend most on the k-mesh weren't among them. In 4 cases VASP, on the same structures, differed by up to 0.02 eV in the barrier (at most 8%) and up to 0.13 eV in the binding energy (29% of that one).", "definitions": "A minimum counts if the guest has pulled none of the sheet's atoms from its place and lies within 3.3 Å of the defect's axis, or else only where no other was found. A landing is the lowest such one that an atom dropped from that side relaxed into, which can lie within the sheet, or at which the proposed paths stopped at over 0.5 Å from the middle on that side, if the way from there has the same top. A barrier is the path's top over that landing, so it leaves out the energy to get away again afterwards. The binding energy is the free atom's and the empty sheet's, less that of the deepest minimum that counts, which needn't lie on the path. A height is over the sheet's middle plane, as that lies about the atom. The solid metal is fcc Pb.", "empty_sheet": {"cell": "C66O2N2", "unstrained_lattice_constant_A": 2.455, "faces_are_alike": true, "widest_straight_channel_radius_to_the_nuclei_A": 1.89, "buckling_A": 0.01, "cell_moment_muB": {"r²SCAN+rVV10": 0.0, "HSE06+rVV10": 0.0, "rev-vdW-DF2": 0.0, "RPBE": 0.0}, "work_function_of_the_upper_face_eV": 4.34, "about": "This is the lowest form that was found from starts near the plain cut. One whose atoms have hopped to other sites could be lower.", "largest_move_as_the_opening_relaxed_A": 0.11}, "free_atom_moment_muB": {"r²SCAN+rVV10": 2.0, "HSE06+rVV10": 2.0, "rev-vdW-DF2": 2.0, "RPBE": 2.0}, "energies": {"barrier_from_above_eV": {"r²SCAN+rVV10": 2.8, "HSE06+rVV10": 2.95, "rev-vdW-DF2": 2.58, "RPBE": 2.27}, "binding_energy_eV": {"r²SCAN+rVV10": 2.26, "HSE06+rVV10": 2.25, "rev-vdW-DF2": 2.22, "RPBE": 1.24}, "top_over_the_free_atom_eV": {"r²SCAN+rVV10": 0.54, "HSE06+rVV10": 0.7, "rev-vdW-DF2": 0.36, "RPBE": 1.03}, "deepest_minimum_over_the_solid_metal_eV": {"r²SCAN+rVV10": 0.84}, "top_over_the_solid_metal_eV": {"r²SCAN+rVV10": 3.64}, "deepest_minimum_over_an_adatom_on_the_perfect_sheet_eV": {"r²SCAN+rVV10": -1.79, "HSE06+rVV10": -1.79, "rev-vdW-DF2": -1.75, "RPBE": -1.26}, "top_over_an_adatom_on_the_perfect_sheet_eV": {"r²SCAN+rVV10": 1.02, "HSE06+rVV10": 1.16, "rev-vdW-DF2": 0.83, "RPBE": 1.0}}, "agreement": {"barrier_from_above": "The 4 functionals span 0.68 eV (24% of r²SCAN+rVV10's value), and agree on the sign.", "binding_energy": "The 4 functionals span 1.02 eV (45% of r²SCAN+rVV10's value), and agree on the sign.", "top_over_the_free_atom": "The 4 functionals span 0.67 eV (124% of r²SCAN+rVV10's value), and agree on the sign."}, "rates": {"about": "log₁₀ of the passages a second of an atom at the upper landing, by Arrhenius's law with an assumed, and not calculated, attempt frequency of 10¹³ per second. It leaves out getting away on the far side, and the atom's leaving by easier ways.", "at_100_C": {"r²SCAN+rVV10": -24.8, "HSE06+rVV10": -26.8, "rev-vdW-DF2": -21.8, "RPBE": -17.7, "spread_in_decades": 9.2}, "at_400_C": {"r²SCAN+rVV10": -8.0, "HSE06+rVV10": -9.1, "rev-vdW-DF2": -6.3, "RPBE": -4.0, "spread_in_decades": 5.1}}, "landing_from_above": {"height_A": 1.47, "nearest_neighbours_A": {"N": [2.32, 2.33], "O": [2.4, 2.4]}, "guest_hirshfeld_moment_muB": 0.0, "guest_bader_charge_e": 1.29, "largest_move_of_a_sheet_atom_A": 0.19, "cell_moment_muB": {"r²SCAN+rVV10": 0.0, "HSE06+rVV10": 0.0, "rev-vdW-DF2": 0.0, "RPBE": 0.0}, "work_function_of_the_upper_face_eV": 3.39}, "top_of_the_path": {"height_A": 0.26, "nearest_neighbours_A": {"N": [2.27, 2.52], "C": [2.34, 2.54], "O": [2.35]}, "guest_hirshfeld_moment_muB": 0.0, "guest_bader_charge_e": 1.27, "sheet_bonds_opened": ["C–O from 1.37 to 2.98 Å"], "largest_move_of_a_sheet_atom_A": 2.11, "cell_moment_muB": {"r²SCAN+rVV10": 0.0, "HSE06+rVV10": 0.0, "rev-vdW-DF2": 0.0, "RPBE": 0.0}, "work_function_of_the_upper_face_eV": 4.31, "energy_of_bending_the_sheet_alone_eV": 4.64}, "path": {"about": "From above to below, in r²SCAN+rVV10, without the finer mesh. Energies count from the landing from above, and the images' include the smearing's entropy.", "steps": [{"minimum_eV": 0.0, "height_A": 1.47, "nearest_neighbours_A": {"N": [2.32, 2.33], "O": [2.4, 2.4]}}, {"hop": "climbed", "top_eV": 2.85, "images_height_A": [1.47, 1.46, 1.56, 1.58, 0.26, -0.97, -1.27, -1.32], "images_eV": [0.0, 0.48, 0.91, 1.08, 2.85, 1.6, 1.31, 1.3], "images_cell_moment_muB": [0, 0, 0, 0, 0, 0, 0, 0]}, {"minimum_eV": 1.3, "height_A": -1.32, "nearest_neighbours_A": {"O": [2.23], "N": [2.39], "C": [2.42]}}, {"hop": "climbed", "top_eV": 1.84, "images_height_A": [-1.32, -1.39, -1.5, -1.47, -1.47], "images_eV": [1.3, 1.85, 1.69, 0.08, 0.0], "images_cell_moment_muB": [0, 0, 0, 0, 0]}, {"minimum_eV": 0.0, "height_A": -1.47, "nearest_neighbours_A": {"N": [2.32, 2.33], "O": [2.4, 2.4]}}], "crosses_this_far_from_the_axis_A": 0.8}, "structures": {"about": "Cartesian positions in Å, from r²SCAN+rVV10, of the guest and of 24 of the sheet's atoms about its way.", "cell": [[14.728, 0.0, 0.0], [-7.364, 12.755, 0.0], [0.0, 0.0, 14.0]], "empty": ["C -1.78 2.49 0.00", "O -0.57 1.84 0.00", "C -1.82 3.90 0.00", "O 0.57 -1.84 0.00", "C 1.78 -2.49 0.00", "N 1.84 0.41 0.00", "C 2.99 -0.27 0.00", "C 0.62 2.51 0.00", "C 1.84 1.75 0.00", "C -0.61 4.62 0.00", "C 0.63 3.90 0.00", "C 2.97 -1.73 0.00", "C 4.28 0.38 0.00", "C 3.06 2.50 0.00", "C 4.29 1.79 0.00", "C -4.28 -0.38 0.00", "C -3.06 -2.50 0.00", "C -2.99 0.27 0.00", "N -1.84 -0.41 0.00", "C -4.23 2.45 0.00", "C -2.97 1.73 0.00", "C -0.63 -3.90 0.00", "C -1.84 -1.75 0.00", "C -0.62 -2.51 0.00"], "landing_from_above": ["Pb 0.00 0.01 1.55", "C -1.80 2.51 0.10", "O -0.55 1.85 0.13", "C -1.82 3.90 0.04", "O 0.55 -1.86 0.15", "C 1.80 -2.51 0.11", "N 1.82 0.44 0.17", "C 3.00 -0.29 0.13", "C 0.66 2.56 -0.01", "C 1.84 1.80 0.01", "C -0.60 4.64 -0.02", "C 0.63 3.94 -0.06", "C 2.98 -1.73 0.13", "C 4.26 0.37 0.05", "C 3.07 2.51 -0.06", "C 4.29 1.79 -0.02", "C -4.26 -0.37 0.05", "C -3.07 -2.51 -0.05", "C -3.00 0.29 0.13", "N -1.82 -0.44 0.18", "C -4.24 2.45 0.08", "C -2.98 1.73 0.12", "C -0.63 -3.94 -0.05", "C -1.84 -1.81 0.02", "C -0.66 -2.56 0.00"], "top_of_the_path": ["Pb -0.30 0.74 -0.10", "C -1.85 2.45 0.32", "O -0.05 2.07 -2.03", "C -1.82 3.82 -0.04", "O 0.57 -1.83 0.37", "C 1.78 -2.47 0.06", "N 2.04 0.47 -0.99", "C 3.05 -0.25 -0.48", "C 0.86 2.63 -1.33", "C 2.07 1.85 -0.96", "C -0.60 4.54 -0.36", "C 0.68 3.90 -0.66", "C 2.95 -1.71 -0.20", "C 4.30 0.39 -0.23", "C 3.17 2.54 -0.47", "C 4.35 1.80 -0.23", "C -4.36 -0.39 0.43", "C -3.12 -2.52 0.43", "C -3.12 0.27 0.62", "N -2.00 -0.45 0.82", "C -4.30 2.45 0.32", "C -3.06 1.75 0.46", "C -0.65 -3.89 0.32", "C -1.90 -1.79 0.59", "C -0.66 -2.50 0.44"]}, "run_times": ["relaxation with r²SCAN+rVV10 in our DFT code (2 atoms): 4 s on 8 vCPUs (AMD EPYC).", "starting structures, relaxed by the learned potential PET-MAD-S 1.6 (70 atoms): 54 s on 4 vCPUs (AMD EPYC).", "r²SCAN+rVV10 relaxations in our DFT code, with searches for lower electronic states, 8 runs (70 to 71 atoms): 152 to 453 s each on 16 vCPUs (AMD EPYC).", "a search for resting places and paths, by the learned potential PET-MAD-S 1.6 (71 atoms): 603 s on 8 vCPUs (AMD EPYC).", "r²SCAN+rVV10 climbing elastic band in our DFT code, with a search for lower electronic states at its top, 2 runs (71 atoms): 521 to 918 s each on 16 vCPUs (AMD EPYC).", "single points in our DFT code, with searches for lower electronic states, by r²SCAN+rVV10, rev-vdW-DF2, RPBE, 4 runs (1 to 71 atoms): 237 to 518 s each on 16 vCPUs (AMD EPYC, Intel Xeon).", "HSE06+rVV10 single point in our DFT code, started from r²SCAN+rVV10's, with searches for lower electronic states, 3 runs (1 to 71 atoms): 38 to 52 s each on one H100.", "single points in our DFT code, with searches for lower electronic states, by r²SCAN+rVV10 (70 atoms): 187 s on 16 vCPUs (AMD EPYC).", "HSE06+rVV10 single point in our DFT code, started from r²SCAN+rVV10's, with searches for lower electronic states (70 atoms): 43 s on one H200.", "r²SCAN+rVV10 relaxation of the solid metal in our DFT code (1 atoms): 9 s on 8 vCPUs (AMD EPYC)."]}